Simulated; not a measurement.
{"formula": "RbGa3(SeO3)2F6", "space_group": "P6_3mc", "property": "Bader charges", "method": {"name": "r²SCAN, with Bader's analysis of the density", "program": "our DFT code", "known_error": "In our tests on over 100 crystals, our DFT code's and VASP's mean charges of an element differed by 0.01 e in the median, and by about 0.3 e at most, in perchlorates, where our DFT code's match a calculation with all the electrons."}, "notes": ["A Bader charge is not an oxidation state: in a salt it's usually smaller, and in an alloy it also counts how the atoms share the space.", "Our own script averages the atoms' charges, and gives any maximum of the density on a bond between two like atoms of a non-metal or metalloid to those atoms.", "The remaining notes are on the crystal's structure and ground state.", "The gap in r²SCAN is typically 20 to 30% too narrow, by our tests."], "structure": {"cell": {"a": 7.181, "c": 11.737}, "sites": [["Rb", "2b", "1/3", "2/3", 0.0051], ["Ga", "6c", 0.1662, 0.8338, 0.305], ["Se", "2a", 0, 0, 0.0891], ["Se", "2b", "1/3", "2/3", 0.5224], ["O", "6c", 0.1244, 0.8756, 0.1507], ["O", "6c", 0.2092, 0.7908, 0.4615], ["F", "6c", 0.1283, 0.8717, 0.8457], ["F", "6c", 0.46, 0.54, 0.2679]], "relaxed_in": "r²SCAN", "starting_structure": "a measured one from the Crystallography Open Database"}, "values": {"mean_charges_e": {"Rb": 0.93, "Ga": 2.16, "Se": 2.16, "O": -1.17, "F": -0.78}, "mean_basin_volumes_Å3": {"Rb": 28.9, "Ga": 6.6, "Se": 16.1, "O": 15.2, "F": 14.2}}, "ground_state": {"method": "r²SCAN", "program": "our DFT code", "energy_above_hull_meV_per_atom": 0, "magnetic_order": "none"}, "run_times": {"this_property": ["Our DFT code, r²SCAN single point with Bader charges (36 atoms, 108 k-points): 24 s on 16 vCPUs (AMD EPYC)."]}}